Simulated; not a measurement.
{"formula": "CuAu2PS4", "space_group": "P1", "property": "effective masses", "method": {"name": "r²SCAN without spin–orbit coupling or phonons, as the bare bands' conductivity masses, averaged over each edge's carriers at 300 K", "program": "The DFT code and BoltzTraP2 26.3.1", "known_error": "In our tests against HSE06 with spin–orbit coupling, r²SCAN's mean masses were 8% off for the electrons of 12 semiconductors and 13% off for the holes of nine, which were mostly too light."}, "notes": ["A carrier's mass is the harmonic mean over directions.", "The distance to the next band is the least at one k-point, among the states within 0.1 eV of the edge.", "Spin–orbit coupling on its heavy atoms can change the masses markedly.", "Coordinates of k are in the reciprocal axes of the conventional cell.", "The remaining notes are on the crystal's structure and ground state.", "r²SCAN puts Cu's and Ag's filled d levels too high, so such a compound's gap is typically 0.6 to 1.1 eV too narrow, and can close.", "With spin–orbit coupling a gap in r²SCAN is usually too narrow, so it needn't be nearer the real one than the gap without."], "values": {"electron_mass_mₑ": 0.41, "electron_masses_by_direction_mₑ": {"at 14° from c": 0.3, "at 6° from [111]": 0.35, "at 9° from [1−10]": 0.86}, "electron_density_of_states_mass_mₑ": 0.45, "effective_density_of_conduction_states_at_300_K_per_cm3": 7.5e+18, "conduction_bottom_at": "Γ", "distance_to_the_next_conduction_band_eV": 0.36, "hole_mass_mₑ": 0.52, "hole_masses_by_direction_mₑ": {"at 18° from [10−1]": 0.34, "at 20° from b": 0.44, "at 9° from [111]": 2.0}, "hole_density_of_states_mass_mₑ": 0.64, "effective_density_of_valence_states_at_300_K_per_cm3": 1.3e+19, "valence_top_at": "zone-boundary point k = (0.5, −0.5, 0)", "distance_to_the_next_valence_band_eV": 0.49}, "structure": {"cell": {"a": 5.914, "b": 5.968, "c": 6.129, "alpha": 118.1, "beta": 116.71, "gamma": 90.58}, "sites": [["Cu", "1a", 0, 0, 0], ["Au", "1a", 0.4802, 0.6387, 0.9466], ["Au", "1a", 0.4966, 0.7229, 0.4809], ["P", "1a", 0.7648, 0.2374, 0.4895], ["S", "1a", 0.0365, 0.5904, 0.6863], ["S", "1a", 0.4127, 0.2654, 0.2027], ["S", "1a", 0.697, 0.1824, 0.7728], ["S", "1a", 0.9074, 0.936, 0.291]], "relaxed_in": "r²SCAN", "starting_structure": "a calculated one from the Alexandria database"}, "ground_state": {"method": "r²SCAN", "program": "dft", "energy_above_hull_meV_per_atom": 57, "magnetic_order": "none"}, "run_times": {"this_property": ["r²SCAN single point with band energies, 5 runs (8 atoms, 4×4×4 k-mesh): from 10 s (bands at 172 k-points) to 15 s (bands at 303 k-points) on 16 vCPUs (AMD EPYC), summing to 60 s.", "BoltzTraP2, band interpolation and Boltzmann transport (8 atoms, 3 bands, 697 irreducible k-points): 11 s on 4 vCPUs (Intel Xeon).", "Together these used 17 vCPU-minutes."]}}